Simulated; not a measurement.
{"formula": "CrSnRuO6", "space_group": "P4_2nm", "property": "piezoelectric response", "method": {"name": "PBEsol+U (U = 2.8 eV on Cr and 3.5 eV on Ru), from the Berry phases and stresses of strained cells, the Born charges and the vibrations at Γ, at 0 K, in its magnetic order", "program": "dft", "known_error": "In our tests of r²SCAN on three crystals like wurtzite, d₃₃ was 2 to 20% from the measured one, and a soft crystal's coefficients, or those whose electrons' and atoms' parts largely cancel, can be much further off; none of those tests was on a magnet or was in PBEsol+U."}, "notes": ["The coefficients are the independent ones of one domain, in Voigt's notation, with x along a and y in the plane of a and b. e is for a held strain, and d for a free crystal. Both change sign in the inverted crystal.", "The values leave out spin–orbit coupling.", "The remaining notes are on the crystal's structure and ground state.", "The magnetic orders were compared without spin–orbit coupling, which is strong on Ru, and can change which is lowest.", "r²SCAN+U can choose the wrong magnetic order, or give one to a crystal that really has none."], "caution": "Some of these results are doubtful; see the notes after them.", "values": {"largest_longitudinal_e_C_per_m2": 0.31, "largest_longitudinal_d_pC_per_N": 1.1, "largest_shear_d_pC_per_N": 2.2, "size_of_hydrostatic_d_pC_per_N": 1.3, "largest_longitudinal_g_mV_m_per_N": 5.9, "largest_thickness_coupling_k2_percent": 0.2, "largest_shear_thickness_coupling_k2_percent": 0.3, "largest_clamped_film_e31f_C_per_m2": 0.3, "largest_harvesting_figure_GPa": 0.48, "e_C_per_m2": {"e15": 0.23, "e31": 0.32, "e33": 0.06}, "d_pC_per_N": {"d15": 2.2, "d31": 0.9, "d33": -0.5}, "elastic_constants_GPa": {"C11": 249, "C12": 199, "C13": 152, "C33": 435, "C44": 102, "C66": 202}}, "structure": {"cell": {"a": 4.614, "c": 9.216}, "sites": [["Cr", "2a", 0, 0, 0], ["Sn", "2a", 0, 0, 0.3306], ["Ru", "2a", 0, 0, 0.6644], ["O", "4c", 0.1857, 0.1857, 0.8306], ["O", "4c", 0.1974, 0.1974, 0.506], ["O", "4c", 0.199, 0.199, 0.1598]], "relaxed_in": "r²SCAN+U (U = 1 eV on Cr)", "starting_structure": "a calculated one from the Alexandria database"}, "ground_state": {"method": "r²SCAN+U", "program": "dft", "energy_above_hull_meV_per_atom": 39, "magnetic_order": "ferrimagnetic"}, "notes_on_the_results": {"notes": ["In r²SCAN+U the gap is under 0.3 eV, so the crystal was relaxed again in PBEsol+U, with a U of 2.8 eV on Cr and 3.5 eV on Ru. These results are for that crystal, and the structure that is given is the one from which it began. The new cell is 0.2% smaller, and its gap on the k-mesh is 0.30 eV. Part of any difference from a crystal whose values are in another functional is then the functional's.", "The longitudinal e is largest in size along any direction 53° from c, at +0.31 C/m². Of that, +0.28 comes from the electrons with the atoms held, and +0.03 from the atoms' shifts.", "A plate's most nearly longitudinal thickness vibration has a coupling k² of up to 0.2%, with the plate's normal along (x, y, z) = (0.86, 0.00, 0.50). Along it, the static permittivity with the cell held is 21.2, and the stiffness against stretching is 301 GPa. A shear thickness vibration's k² is up to 0.3%, with the normal along any direction normal to c. Its motion is along (x, y, z) = (0.00, 0.00, 1.00) if the normal lies along x, with an e of 0.23 C/m² in size and a stiffness at zero field of 102 GPa. The static permittivity along that normal is 21.3.", "In a film that its substrate holds in the plane, the transverse coefficient e₃₁,f, which is the charge on its faces for a stretch in the plane, is up to 0.30 C/m² in size, with the film's normal along (x, y, z) = (0.18, 0.18, 0.97). With that normal, e₃₁,f is +0.30 C/m² for a stretch along (x, y, z) = (0.71, −0.71, 0.00), against +0.20 for one across that. Of the +0.30, +0.33 comes from the electrons with the atoms held, and −0.03 from the atoms' shifts. The harvesting figure e₃₁,f²/ε is up to 0.48 GPa, with the normal along (x, y, z) = (0.17, 0.17, 0.97), where the film's relative permittivity is 20.9.", "In size, the largest longitudinal d is 1.1 pC/N, along any direction 57° from c. The largest voltage coefficient g of a plate with electrodes on its faces, which is d over the free crystal's permittivity, both along its normal, is 5.9 mV m/N, along any direction 57° from c. The largest shear coefficient of any cut is 2.2 pC/N in size, with the field along any direction normal to c, and the shear in a plane that contains the field. The hydrostatic coefficient, which is the polarisation that an equal pressure on all sides gives, is 1.3 pC/N in size. For a field along the polar axis, in whichever sense gives the larger result, the least of the three principal strain coefficients is −0.5 pC/N. That is no further from zero than its error of 0.8 pC/N, so its sign isn't settled.", "The remaining notes are on the crystal's structure and ground state.", "The crystal has moments on Ru, which has no U, and in our tests on such compounds so narrow a gap in r²SCAN+U was typically a seventh of HSE06's."]}, "run_times": {"this_property": ["PBEsol+U single point, 14 runs (18 atoms, spin-polarised): from 12 s (32 k-points, light settings) to 50 s (256 k-points) on 4 vCPUs (Intel Xeon), summing to 6.1 min.", "PBEsol+U search for the lowest filling of the orbitals, 2 runs (18 atoms, spin-polarised, light settings): 12 s (16 k-points) and 13 s (18 k-points) on 4 vCPUs (Intel Xeon).", "PBEsol+U relaxation (18 atoms, 100 k-points, spin-polarised, 5 steps): 28 s on 16 vCPUs (Intel Xeon).", "PBEsol+U single point with band energies (18 atoms, 192 k-points, bands at 66 k-points, spin-polarised): 23 s on 16 vCPUs (Intel Xeon).", "PBEsol+U single point with band energies (18 atoms, 192 k-points, bands at 15 k-points, spin-polarised): 45 s on 4 vCPUs (Intel Xeon).", "PBEsol+U DFPT Γ-point phonons, permittivity and Born charges with their ground state (18 atoms, 192 k-points, further k-points of its own for the field's response, spin-polarised): 2.5 min on 16 vCPUs (AMD EPYC).", "PBEsol+U single point with Berry-phase polarisation, 5 runs (18 atoms, 500 k-points, spin-polarised): 17 to 81 s each on 16 vCPUs, summing to 4.9 min.", "Together these used 2.7 vCPU-hours."]}}